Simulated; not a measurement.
{"formula": "MgP4O11", "space_group": "P2_1/c", "property": "refractive index and optical absorption", "method": {"name": "r²SCAN by independent particles, moved to HSE06's gap, without excitons, local fields, phonons or spin–orbit coupling", "program": "dft", "known_error": "In our tests on 54 crystals with direct gaps over 1.2 eV, it missed the refractive index measured below the gap by 3% on average, while Abbe numbers were about a quarter too high, and absorption near the edge was often only half the measured."}, "notes": ["The onsets share the error of HSE06's gap. In our tests on 19 crystals other than halides to which it gave over 6 eV, HSE06 missed the measured gap, mostly an edge of absorption, by 0.65 eV on average, and was usually too narrow.", "The remaining notes are on the crystal's structure and ground state.", "The gap in r²SCAN is typically 20 to 30% too narrow, by our tests."], "values": {"refractive_index_at_long_wavelengths": 1.54, "electronic_permittivity": 2.38, "refractive_index_at_589_nm": 1.55, "refractive_index_at_589_nm_by_polarisation": {"along b": 1.53, "nearly perpendicular to the ab plane": 1.55, "at 5° from a": 1.57}, "birefringence_at_long_wavelengths": 0.035, "birefringence_at_589_nm": 0.036, "abbe_number": 84, "onset_of_direct_absorption_at_1_per_μm_eV": 8.18, "onset_above_band_gap_eV": 0.88, "onset_of_direct_absorption_at_10_per_μm_eV": 9.34, "direct_absorption_at_589_nm_per_μm": 0, "efficiency_of_an_ideal_solar_cell_0.5_μm_thick_by_direct_absorption_percent": 0.0}, "structure": {"cell": {"a": 5.367, "b": 22.275, "c": 7.466, "beta": 110.93}, "sites": [["Mg", "4e", 0.0012, 0.114, 0.1343], ["P", "4e", 0.306, 0.5712, 0.8062], ["P", "4e", 0.3296, 0.1788, 0.5565], ["P", "4e", 0.3962, 0.5358, 0.2013], ["P", "4e", 0.4018, 0.1947, 0.9704], ["O", "4e", 0.0749, 0.5741, 0.6291], ["O", "4e", 0.095, 0.1559, 0.4023], ["O", "4e", 0.1946, 0.1811, 0.0504], ["O", "4e", 0.2101, 0.5467, 0.3011], ["O", "4e", 0.2281, 0.5448, 0.9723], ["O", "4e", 0.2599, 0.1941, 0.737], ["O", "4e", 0.344, 0.6624, 0.4775], ["O", "4e", 0.3442, 0.066, 0.2529], ["O", "4e", 0.4211, 0.6357, 0.8775], ["O", "4e", 0.4425, 0.0367, 0.7013], ["O", "4e", 0.4714, 0.2343, 0.5058]], "relaxed_in": "r²SCAN", "starting_structure": "a measured one from the Crystallography Open Database"}, "ground_state": {"method": "r²SCAN", "program": "dft", "energy_above_hull_meV_per_atom": 0, "magnetic_order": "none"}, "notes_on_the_results": {"notes": ["Every transition is moved up by 1.19 eV, which makes the least direct gap 7.32 eV, as in HSE06. That is also its band gap, to within 0.02 eV.", "The transition across r²SCAN's least direct gap, at Γ, is forbidden or nearly so: its Kane energy 2|p|²/m is under 0.01 eV. The first transition at that point whose mean Kane energy is 1 eV or more lies 1.40 eV higher.", "Direct absorption that is under 1 per μm, but can still matter in a thick piece, begins at the least direct gap of 7.32 eV.", "Some polarisation reaches 1 per μm at 8.11 eV, and at 8.52 eV all of them do, a spread of 0.41 eV. The first polarisation lies along b and the last nearly perpendicular to the bc plane, 90° apart.", "Up to 14 eV, the mean ε₂, smoothed, has a peak of 3.1 at 11.2 eV."]}, "run_times": {"this_property": ["HSE06 single point with band energies (64 atoms, 10 k-points, bands at 7 k-points): 75 s on 32 vCPUs (AMD EPYC).", "r²SCAN single point with independent-particle optics, 2 runs (64 atoms, 24 k-points): 45 s (1 k-point for the optics, 126 empty bands) and 18 min (194 empty bands) on 16 vCPUs (AMD EPYC).", "Together these used 5.6 vCPU-hours."]}}